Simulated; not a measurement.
{"formula": "MnFe4SiB2", "space_group": "I4/mcm", "property": "surface energy and work function", "of": {"face": "(1 1 0)", "terminations": ["2 Fe, with Mn2Si2 at 0.65 Å beneath it as cut", "B, with Fe4B2 at 0.94 Å beneath it as cut"]}, "method": {"name": "r²SCAN on a slab", "program": "dft", "known_error": "In our r²SCAN tests on four faces of Fe and Ni, work functions were 0.25 to 1.0 eV too low, and Fe's mean surface energy matched measurement; other magnets' are untested."}, "notes": ["The slab was started in the crystal's magnetic order, and no other was tried at the face.", "The surface stress is rough: in our test on one face of a metal, it went from 0.8 to 1.9 N/m with the mesh and the thickness.", "The moments are sizes, for each element's outermost atoms, however deep those lie. Each is within a sphere whose radius is about 0.4 of its atom's shortest bond, so a change in that bond at the face changes the value by that alone.", "The cut breaks 34.8 Fe–Fe (2.62 to 2.93 Å), 14.9 Fe–B (2.15 to 2.20 Å), 9.9 Fe–Si (2.36 Å), 9.9 Mn–B (2.22 Å) and 9.9 Mn–Fe (2.51 Å) bonds per nm², for the two new faces together.", "The slab's two sides differ, so its energy and stress are their means, and any pair of numbers is in the order of the terminations.", "The slab is bare and stoichiometric. A learned potential (PET-OMat) chose its cut and starting positions, from which r²SCAN relaxed it, with its middle held. A reconstruction may have been missed, and no other thickness was tried.", "The remaining notes are on the crystal's structure and ground state.", "r²SCAN puts the magnetic metals Cr, Fe and Co too low in energy beside many of their compounds, so one that has been made can seem unstable, most of all where that element is among its competing phases.", "r²SCAN can give a metal moments that are too large, or that the real one lacks, and can choose the wrong order."], "values": {"mean_surface_energy_J_per_m2": 2.44, "work_function_eV": [4.46, 5.01], "mean_tensile_surface_stress_averaged_over_directions_N_per_m": 3.3, "outer_atoms_move_out_from_slab_middle_A": [{"Fe": -0.17}, {"B": -0.19}], "moment_within_spheres_of_topmost_atoms_μB": [{"Fe": 2.36, "Mn": 3.29}, {"Fe": 2.4, "Mn": 2.57}], "their_moment_within_spheres_in_the_crystal_μB": [{"Fe": 2.22, "Mn": 2.59}, {"Fe": 2.22, "Mn": 2.59}]}, "structure": {"cell": {"a": 5.557, "c": 10.23}, "sites": [["Mn", "4c", 0, 0, 0], ["Fe", "16l", 0.167, 0.667, 0.1393], ["Si", "4a", 0, 0, 0.25], ["B", "8h", 0.3805, 0.8805, 0]], "relaxed_in": "r²SCAN", "starting_structure": "a calculated one from the Materials Project", "slab": {"atoms": 48, "thickness_A": 11.8, "surface_cell": {"a": 6.45, "b": 6.45, "gamma": 104.9}}}, "ground_state": {"method": "r²SCAN", "program": "dft", "energy_above_hull_meV_per_atom": 31, "magnetic_order": "ferromagnetic"}, "run_times": {"this_property": ["The learned potential PET-OMat, first guess at the structure, which DFT may not use (16 atoms): 9 s on 4 vCPUs (Intel Xeon).", "The learned potential PET-OMat, screening and relaxations of candidate slabs, 3 runs (at most 96 atoms): from 56 s (1 face) to 2.1 min (13 faces) on 16 vCPUs, summing to 4.8 min.", "r²SCAN relaxation in a fixed cell, 5 runs (spin-polarised, cell with vacuum): from 91 s (48 atoms, 49 k-points, 5 steps) to 5.2 min (96 atoms, 28 k-points, 6 steps) on 16 vCPUs (AMD EPYC), summing to 16 min.", "r²SCAN single point, 10 runs (spin-polarised): from 63 s (16 atoms, 1,300 k-points) to 7.7 min (96 atoms, 50 k-points, cell with vacuum) on 16 vCPUs (AMD EPYC), summing to 29 min.", "Together these used 13 vCPU-hours.", "These runs were for 5 cuts of its faces together."]}}